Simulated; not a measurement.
{"material": "amorphous AlN", "defect": "Cu in place of Al", "method": "These results are calculated by density functional theory, in the hybrid HSE06 unless a key names another functional. The film is modelled by 6 periodic cells, with no surface, which were chosen from 12 for a low energy and a wide gap. First the learned potential PET-MAD-S 1.6 quenched them from the melt at about 100 K/ps, with springs to keep hot anions from pairing. r²SCAN then aged each by keeping whichever of over 100 local disturbances lowered it, and r²SCAN+rVV10 relaxed it to zero stress. Plain r²SCAN then relaxed its atoms once more. Each site is a random Al atom of a cell. The film only relaxes about the defect, and isn't melted or annealed with it, so an impurity that was there during growth may be bonded otherwise. Our plane-wave PAW DFT code relaxed each charge at fixed volume and spin, first in r²SCAN (500 eV) from distorted starts and from the neighbouring charges' structures, and then in HSE06 (450 eV) from the best of those, and at some sites also from the bond that two holes make in the cell with nothing added, at the k-point (¼, ¼, ¼), with Γ too for the band edges. Spin–orbit coupling and zero-point motion are left out. Charged cells have Kumagai and Oba's correction, and vertical levels that of Gake et al., both in our own code, with the film's dielectric constants from perturbation theory in r²SCAN, at Γ in one to three of its cells. A carrier that is trapped away from the defect gets a point charge of its own, even in a neutral cell. Where such a neutral has one pair and no spin, the defect's point charge is shifted by the dipole of the ions' moves. With a distant carrier the correction is rough, and can be off by more than the error stated below.", "known_error": "In our tests, mostly on vacancies, H and main-group guests in oxides and nitrides, a site's thermodynamic level in HSE06 moved by 0.05 eV in VASP at the same structures (root mean square), by 0.2 in a cell four times as large, and by 0.2 with 60% more starts, which moved a mean of six sites by 0.1. Most hardly moved, and a few by 1 eV or more. Those starts moved HSE06's vertical levels by 0.4 eV, and formation energies in both HSE06 and r²SCAN by 0.2, apart from two sites in Si₃N₄. Where we compared them, HSE06's gaps of such cells lay from about 1.5 eV under measured ones (SiO₂ and AlN) to about 1 over (Nb₂O₅), so whether a level near an edge is in a real film's gap isn't settled.", "check_against_measurements": "We found no measured level of an identified defect in an amorphous nitride. In HSE06, eleven vertical levels in amorphous oxides were 0.9 eV from measured absorption, photoemission and detrapping energies (root mean square), which misses our bar of 0.6, though an absorption also has the attraction that these leave out. The error in a change was 1.2 eV, against 2.1 for predicting none. HSE06's thermodynamic levels in two silicate glasses failed against redox potentials in melts: under 80% of pairs were in order, and changes were worse than predicting none. A melt compensates each charge and these cells don't, and the errors follow the defect's charge, by about 1 eV for each unit.", "definitions": "A level is the Fermi level at which two relaxed charges are equal in energy, whatever barrier lies between them. A vertical level keeps the atoms of its first charge, and has no attraction between electron and hole. Each method's edges are its own highest filled and lowest empty levels of the same cell with nothing added. They can be tail states, and they and the film's own traps can lie on the miscoordinated atoms that a fast quench leaves. U is the level at which a charge gains an electron less that at which it loses one. It is given only at sites where every carrier is on or beside the defect, and the spin on the Cu changes in both steps with no bond between anions made or broken, so its mean needn't be the difference of the mean levels. A carrier counts as spread if under about half of it lies in a sphere of 15 atoms' volume. So small a cell can't hold a shallow, hydrogen-like state. A state with no unpaired electron is spin-restricted. Some vertical levels' final states were also tried with two unpaired electrons, of parallel or opposed spins, and the lowest that is on or beside the defect counts. Each method has its own state of each charge, which is the lowest that it found before any correction, except that one with a spread carrier has to be 0.7 eV lower to count, and one with a carrier trapped elsewhere 0.5 eV. Charges that weren't tried can be lower, as the film itself can trap further carriers. A bond is any contact within 0.45 Å of the covalent radii's sum that no third atom bridges at over 80°. But two cations, or two anions, that have two N or O neighbours in common count as bonded only if they share a filled orbital near the gap. Formation energies have the Fermi level at the method's own valence edge, and exchange atoms with fcc Cu and fcc Al. They leave out what the glass itself gained, where undoing the defect shows a gain. If the Cu held all the change, its formal valence would be the charge plus 3. An atom's spin or share is that in its Voronoi cell. Where a state lists contacts between the film's cations, two that have an N or O neighbour in common appear only if they share a filled orbital near the gap. A real bond can be missing from that list.", "charges_tried": ["+1", "0", "−1", "−2"], "site": "6 of 6", "place_angstrom": [5.68, 9.65, 6.61], "bonds_of_the_Al_that_was_there_in_r2scan": "N at 1.85, N at 1.85, N at 1.89, N at 1.89 Å", "the_host_cells_atoms_by_number_of_bonds_in_r2scan": {"Al": {"4": 51, "5": 3}, "N": {"3": 1, "4": 49, "5": 4}}, "structure_before_relaxing_made_from_the_r2scan_host": {"lattice_angstrom": [[10.345, -0.01, -0.03], [-0.01, 10.449, 0.136], [-0.03, 0.136, 10.866]], "positions_angstrom": {"Al1": [2.64, 5.75, 8.43], "Al2": [3.62, 6.28, 2.15], "Al3": [2.04, 7.48, 6.22], "Al4": [5.3, 8.12, 1.53], "Al5": [7.94, 7.96, 10.66], "Al6": [5.84, 3.14, 5.08], "Al7": [6.92, 2.48, 2.46], "Al8": [7.65, 4.36, 9.12], "Al9": [6.53, 1.86, 7.75], "Al10": [9.34, 6.82, 5.36], "Al11": [10.36, 9.59, 3.05], "Al12": [4.44, 0.67, 1.73], "Al13": [5.62, 0.11, 3.79], "Al14": [2.45, 4.37, 10.92], "Al15": [2.85, 9.92, 7.93], "Al16": [1.67, 7.42, 3.79], "Al17": [7.8, 7.5, 7.73], "Al18": [8.33, 1.03, 4.96], "Al19": [0.64, 2.03, 5.98], "Al20": [1.8, 2.66, 8.92], "Al21": [5.23, 5.73, 10.55], "Al22": [6.14, 2.59, 10.86], "Al23": [9.36, 6.73, 2.47], "Al24": [0.4, 8.05, 8.86], "Al25": [0.54, 1.56, 3.34], "Al26": [3.15, 2.39, 3.88], "Al27": [4.69, 4.04, 8.49], "Al28": [10.06, 10.11, 10.99], "Al29": [8.53, 9.84, 7.49], "Al30": [0.27, 9.4, 5.95], "Al31": [2.78, 9.32, 10.89], "Al32": [9.11, 4.09, 4.35], "Al33": [3.48, 5.15, 5.01], "Al34": [10.17, 5.59, 10.41], "Al35": [7.68, 0.61, 10.3], "Al36": [5.56, 6.44, 7.21], "Al37": [9.65, 2.34, 0.02], "Al38": [3.6, 1.76, 6.74], "Al39": [4.8, 7.65, 4.52], "Al40": [7.97, 4.5, 6.61], "Al41": [4.19, 0.7, 9.64], "Al42": [6.62, 5.7, 3.8], "Al43": [1.18, 4.6, 2.5], "Al44": [5.08, 8.02, 9.23], "Al45": [2.92, 10.09, 4.82], "Al46": [0.63, 4.9, 7.14], "Al47": [1.4, 7.38, 0.96], "Al48": [4.95, 3.97, 2.18], "Al49": [7.71, 8.61, 4.57], "Al50": [1.81, 1.55, 1.06], "Al51": [8.36, 4.76, 1.29], "Al52": [7.67, 10.29, 2.05], "Al53": [9.46, 1.95, 8.0], "N54": [5.98, 4.13, 9.87], "N55": [0.46, 7.91, 2.46], "N56": [3.27, 7.87, 1.24], "N57": [9.7, 2.33, 4.52], "N58": [6.03, 7.5, 10.78], "N59": [3.22, 0.49, 0.4], "N60": [3.07, 8.22, 4.76], "N61": [5.84, 9.87, 2.08], "N62": [0.7, 6.13, 8.79], "N63": [7.28, 4.28, 4.94], "N64": [0.55, 7.65, 5.19], "N65": [1.05, 10.38, 4.45], "N66": [7.84, 1.72, 0.98], "N67": [8.13, 6.94, 3.87], "N68": [2.37, 2.3, 5.52], "N69": [3.87, 0.68, 3.49], "N70": [0.99, 8.83, 10.5], "N71": [4.44, 6.21, 8.76], "N72": [2.98, 4.07, 9.14], "N73": [9.6, 5.1, 5.93], "N74": [1.31, 5.5, 0.75], "N75": [8.6, 8.37, 6.25], "N76": [0.31, 0.53, 1.61], "N77": [4.03, 4.94, 0.94], "N78": [1.45, 8.81, 7.45], "N79": [6.04, 1.22, 9.56], "N80": [8.82, 8.44, 8.93], "N81": [5.07, 6.1, 5.5], "N82": [7.96, 3.04, 7.82], "N83": [8.89, 6.48, 0.65], "N84": [5.23, 2.29, 1.53], "N85": [1.81, 2.74, 2.59], "N86": [3.94, 10.38, 6.47], "N87": [1.17, 2.86, 10.68], "N88": [6.04, 8.19, 7.69], "N89": [8.58, 10.01, 3.69], "N90": [6.69, 1.64, 4.13], "N91": [2.9, 1.29, 8.42], "N92": [3.86, 9.33, 9.39], "N93": [2.34, 5.64, 6.58], "N94": [5.27, 6.83, 2.89], "N95": [7.3, 5.74, 7.82], "N96": [5.13, 2.9, 6.97], "N97": [8.31, 9.46, 0.56], "N98": [9.69, 4.82, 2.73], "N99": [4.41, 3.75, 4.01], "N100": [9.81, 0.56, 6.61], "N101": [7.1, 0.41, 6.77], "N102": [9.38, 1.06, 9.64], "N103": [6.82, 4.38, 2.23], "N104": [5.96, 9.05, 4.88], "N105": [8.92, 4.17, 10.49], "N106": [0.53, 3.06, 7.61], "N107": [2.39, 5.72, 3.46], "Cu108": [5.68, 9.65, 6.61]}}, "gap_in_hse06_ev": 3.47, "gap_in_r2scan_ev": 2.75, "levels": [{"charges": "+1/0", "above_valence_edge_in_hse06_ev": 0.26, "below_conduction_edge_in_hse06_ev": 3.2, "above_valence_edge_in_r2scan_ev": -0.03, "notes_on_hse06": ["Here the spin changes on the atoms beside the Cu, and hardly on the Cu itself."]}, {"charges": "0/−1", "above_valence_edge_in_hse06_ev": 0.97, "below_conduction_edge_in_hse06_ev": 2.5, "above_valence_edge_in_r2scan_ev": 0.84, "notes_on_hse06": ["Here the spin changes on the atoms beside the Cu, and hardly on the Cu itself."]}, {"charges": "−1/−2", "above_valence_edge_in_hse06_ev": 2.93, "below_conduction_edge_in_hse06_ev": 0.54, "above_valence_edge_in_r2scan_ev": 2.34}], "vertical_levels": [{"from_charge": "+1", "to_charge": "0", "above_valence_edge_in_hse06_ev": 1.03, "below_conduction_edge_in_hse06_ev": 2.44}, {"from_charge": "0", "to_charge": "−1", "above_valence_edge_in_hse06_ev": 1.59, "below_conduction_edge_in_hse06_ev": 1.88}, {"from_charge": "−1", "to_charge": "0", "above_valence_edge_in_hse06_ev": 0.43, "below_conduction_edge_in_hse06_ev": 3.04}, {"from_charge": "−1", "to_charge": "−2", "above_valence_edge_in_hse06_ev": 3.67, "below_conduction_edge_in_hse06_ev": -0.21, "notes_on_hse06": ["Here it lies within the conduction band."]}, {"from_charge": "−2", "to_charge": "−1", "above_valence_edge_in_hse06_ev": 1.97, "below_conduction_edge_in_hse06_ev": 1.5}], "states_in_hse06": [{"charge": "+1", "unpaired_electrons": 1, "carriers": "on or beside the defect", "lowest_of_the_charges_tried_at_fermi_levels": "below 0.26 eV", "formation_energy_in_r2scan_ev": 5.96, "correction_included_in_hse06_ev": 0.25, "bonds_of_the_added_Cu": "N at 1.89, N at 1.89, N at 1.91, N at 1.97 Å", "atoms_with_most_spin": [{"atom": "Cu108", "spin": 0.74}, {"atom": "N101", "spin": -0.52, "from_the_added_atom_angstrom": 1.9, "bonds": "Al at 1.84, Al at 1.86, Cu at 1.89 Å"}, {"atom": "N104", "spin": 0.32, "from_the_added_atom_angstrom": 2.0, "bonds": "Al at 1.82, Al at 1.84, Al at 1.87, Cu at 1.97 Å"}, {"atom": "N86", "spin": 0.21, "from_the_added_atom_angstrom": 1.9, "bonds": "Al at 1.88, Al at 1.91, Cu at 1.91, Al at 1.92 Å"}], "other_minima": [{"uncorrected_energy_over_this_in_hse06_ev": -0.25, "unpaired_electrons": 3, "carriers": "some trapped elsewhere in the film"}, {"uncorrected_energy_over_this_in_hse06_ev": -0.17, "unpaired_electrons": 1, "carriers": "some trapped elsewhere in the film"}, {"uncorrected_energy_over_this_in_hse06_ev": -0.14, "unpaired_electrons": 1, "carriers": "some trapped elsewhere in the film"}, {"uncorrected_energy_over_this_in_hse06_ev": -0.09, "unpaired_electrons": 3, "carriers": "some trapped elsewhere in the film"}], "unpaired_electrons_tried_in_either_method": [1, 3], "starts": {"HSE06": 6, "r²SCAN": 24}, "largest_force_ev_per_angstrom": 0.009, "relaxed_positions_of_atoms_that_moved_over_0.15_angstrom": {"Al9": [6.45, 1.9, 7.89], "Al18": [8.52, 1.05, 4.76], "N100": [9.59, 0.61, 6.5], "N101": [7.0, 0.24, 7.26], "Cu108": [5.54, 9.66, 6.74]}}, {"charge": "0", "unpaired_electrons": 2, "carriers": "on or beside the defect", "lowest_of_the_charges_tried_at_fermi_levels": "above 0.26 eV and below 0.97 eV", "formation_energy_in_r2scan_ev": 5.93, "bonds_of_the_added_Cu": "N at 1.91, N at 1.95, N at 1.98, N at 2.00 Å", "atoms_with_most_spin": [{"atom": "Cu108", "spin": 0.79}, {"atom": "N86", "spin": 0.29, "from_the_added_atom_angstrom": 2.0, "bonds": "Al at 1.88, Al at 1.92, Al at 1.93, Cu at 1.95 Å"}, {"atom": "N88", "spin": 0.27, "from_the_added_atom_angstrom": 1.9, "bonds": "Al at 1.82, Al at 1.85, Al at 1.85, Cu at 1.91 Å"}, {"atom": "N104", "spin": 0.23, "from_the_added_atom_angstrom": 2.0, "bonds": "Al at 1.81, Al at 1.84, Al at 1.86, Cu at 1.98 Å"}], "other_minima": [{"uncorrected_energy_over_this_in_hse06_ev": 0.08, "unpaired_electrons": 0}], "unpaired_electrons_tried_in_either_method": [0, 2], "starts": {"HSE06": 2, "r²SCAN": 15}, "largest_force_ev_per_angstrom": 0.026, "relaxed_positions_of_atoms_that_moved_over_0.15_angstrom": {"Al7": [6.96, 2.55, 2.61], "Al9": [6.46, 1.89, 7.92], "Al18": [8.54, 1.04, 4.71], "Al22": [6.28, 2.58, 11.01], "Al35": [7.54, 0.28, 9.68], "Al52": [7.66, 10.42, 1.88], "N57": [9.79, 2.39, 4.41], "N66": [7.94, 1.85, 1.16], "N79": [5.92, 1.33, 9.72], "N90": [6.76, 1.62, 4.3], "N97": [8.21, 9.5, 0.39], "N100": [9.65, 0.6, 6.44], "N101": [7.12, 0.16, 7.77], "Cu108": [5.68, 9.72, 6.82]}}, {"charge": "−1", "unpaired_electrons": 1, "carriers": "on or beside the defect", "lowest_of_the_charges_tried_at_fermi_levels": "above 0.97 eV and below 2.93 eV", "formation_energy_in_r2scan_ev": 6.76, "correction_included_in_hse06_ev": 0.09, "bonds_of_the_added_Cu": "N at 1.90, N at 1.99, N at 2.01, N at 2.17 Å", "atoms_with_most_spin": [{"atom": "Cu108", "spin": 0.64}, {"atom": "N88", "spin": 0.1, "from_the_added_atom_angstrom": 1.9, "bonds": "Al at 1.81, Al at 1.82, Al at 1.83, Cu at 1.90 Å"}], "unpaired_electrons_tried_in_either_method": [1], "starts": {"HSE06": 1, "r²SCAN": 17}, "largest_force_ev_per_angstrom": 0.025, "relaxed_positions_of_atoms_that_moved_over_0.15_angstrom": {"Al7": [6.95, 2.54, 2.61], "Al9": [6.44, 1.87, 7.91], "Al18": [8.54, 1.03, 4.71], "Al22": [6.27, 2.59, 11.01], "Al35": [7.54, 0.31, 9.68], "Al52": [7.65, 10.41, 1.88], "N57": [9.78, 2.39, 4.4], "N66": [7.94, 1.85, 1.16], "N79": [5.9, 1.35, 9.73], "N86": [3.81, 10.47, 6.42], "N90": [6.75, 1.61, 4.3], "N97": [8.21, 9.5, 0.38], "N100": [9.64, 0.59, 6.44], "N101": [7.14, 0.2, 7.82], "Cu108": [5.6, 9.64, 6.79]}}, {"charge": "−2", "unpaired_electrons": 0, "carriers": "on or beside the defect", "lowest_of_the_charges_tried_at_fermi_levels": "above 2.93 eV", "formation_energy_in_r2scan_ev": 9.11, "correction_included_in_hse06_ev": 0.58, "bonds_of_the_added_Cu": "N at 2.05, N at 2.09, N at 2.12, N at 2.18 Å", "other_minima": [{"uncorrected_energy_over_this_in_hse06_ev": 0.05, "unpaired_electrons": 0}], "unpaired_electrons_tried_in_either_method": [0, 2], "starts": {"HSE06": 2, "r²SCAN": 17}, "largest_force_ev_per_angstrom": 0.034, "relaxed_positions_of_atoms_that_moved_over_0.15_angstrom": {"Al9": [6.41, 1.84, 7.88], "Al18": [8.54, 1.02, 4.7], "Al22": [6.26, 2.59, 10.99], "Al29": [8.64, 9.72, 7.49], "Al35": [7.57, 0.33, 9.69], "Al52": [7.65, 10.41, 1.87], "Al53": [9.3, 1.89, 7.94], "N57": [9.78, 2.39, 4.4], "N66": [7.94, 1.85, 1.14], "N68": [2.33, 2.47, 5.5], "N79": [5.89, 1.34, 9.71], "N86": [3.73, 10.46, 6.41], "N90": [6.77, 1.63, 4.27], "N97": [8.22, 9.5, 0.38], "N100": [9.68, 0.57, 6.42], "N101": [7.29, 0.26, 7.85], "Cu108": [5.66, 9.94, 6.85]}}]}